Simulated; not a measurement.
{"step": "Al(CH3CH(CH2)CH3)3Cl* + ScCp2* → Sc(CH3CH(CH2)CH3)Cp2* + Al(CH3CH(CH2)CH3)2Cl*", "abbreviations": {"CH3CH(CH2)CH3": "isobutyl, C4H9", "Cp": "cyclopentadienyl, C5H5"}, "face": "Al₃Sc(111)", "about": "Part of a network of reactions for the thermal atomic layer deposition of Al3Sc on itself. The slab was cut from the crystal at rev-vdW-DF2's lattice (a = 4.094 Å), and is 7.3 Å thick, with its lowest 50% of atoms held and Al and Sc outermost. In rev-vdW-DF2 it had the lowest surface energy of 9 endings of 5 low-index faces that aren't polar, each in its smallest cell, at chemical potentials midway between those of the film's equilibria with its two neighbouring solids. In rev-vdW-DF2's tests of this slab with Cl, CO and an adatom, a finer k-mesh than the energies' moved an energy of adsorption by up to 0.03 eV (2.3%), a wider cell (where the site was the same) by 0.04 eV (2.8%), and more held layers by 0.11 eV (7.6%), where the percentages are of those energies' mean size.", "method": "Plane-wave PAW DFT in our DFT code. rev-vdW-DF2 made the structures and vibrations, from starts that learned potentials proposed, and r²SCAN+rVV10, optB88-vdW and RPBE are single points on those structures. optB88-vdW is close kin to rev-vdW-DF2, so their agreement shows little, and RPBE has no dispersion, so it binds large fragments too weakly. A star marks what is adsorbed. Each fragment is alone in its cell on a clean face, where a film that grows is crowded and rough. Energies are electronic, with no zero-point energy unless they say so. The slab is Al84Sc28, with its lowest 56 atoms held, in a cell of 2.03 nm² by 30 Å, with a dipole correction. Its k-mesh is 2×2 shifted for structures and 2×2 shifted for energies, which are extrapolated from a Gaussian smearing of 0.2 eV. Each energy had a search for lower electronic states. rev-vdW-DF2's also tested for a magnet, and the other methods have spin only where it found one. Wavenumbers are with the slab held still, so by the reduced mass the stretch of a bond to one of its atoms is too low, by up to about half where that atom is much the lighter. Reactants and products are each at their lowest found, and apart, from runs that aren't among those timed here. Atoms count as bonded within 1.22 times the sum of their covalent radii plus 0.1 Å, and hollows of different stacking aren't told apart.", "search": "The learned potential PET-MAD began 18 scans and 40 guesses with the bonds half made, and refined the lowest, which it also tried at 24 other places. Another learned potential climbed from 32 copies of the lowest tops. DFT tried 2 of the lowest paths, and a lower one may exist. Moves between sites and conformers are taken to be faster than the step. One calculator jumped between all these structures, which is the likely cause of any warning on its trajectory's energy.", "known_errors": ["Against 15 barriers of small molecules on Ru, Rh, Ir and NiAl, derived from measurements (three are those of functionals that match molecular beams, one of them RPBE), the mean absolute error was 0.41 eV (46% of the mean size) in rev-vdW-DF2, 0.50 (55%) in r²SCAN+rVV10, 0.35 (39%) in optB88-vdW and 0.16 (18%) in RPBE. On average rev-vdW-DF2 put the 7 from the gas 0.56 eV (77%) too low, the 5 splittings on the surface 0.29 eV (31%) too low and the 3 recombinations 0.28 eV (22%) too high. In rev-vdW-DF2, 29 differences between them of over 0.2 eV (0.87 on average) were 58% off, and 86% had the right sign. So rev-vdW-DF2 missed our pass mark (0.2 eV and 25%, with differences under 50% off and 85% right in sign). RPBE met it. Trends between faces are barely tested. No measured case had a halogen, a precursor or a large ligand, or was on Mo or a silicide.", "In all 26 whole reactions that were checked against tabulated enthalpies (of metal halides, carbonyls and RuO₄), all four methods put the way from the gaseous precursor to the film too far uphill, by a mean 1.6 to 1.9 eV a molecule (47% to 57% of the mean size). Their spread doesn't show this error, and how it's shared among the steps is unknown.", "A random 162 steps were searched again on PET-MAD alone, about three times as hard and from another seed. In rev-vdW-DF2 its top was over 0.1 eV lower (about 14% of a typical barrier) in 24, and that much higher in 11. Only 10 of the lower ones were converged saddles that lead to the products, and those were at most 0.5 eV lower.", "As a test of the program alone, VASP made r²SCAN+rVV10 single points on the same structures for 1099 steps of smaller fragments without spin. Its barriers differed from our DFT code's by a mean 0.004 eV (0.6% of their mean size), and by at most 0.03."], "outcome": "The top is a saddle that was converged on DFT's forces, with a negative curvature along its mode. DFT relaxations from its two sides gave the structures before and after it. Those could stop at 0.05 eV/Å, so either may be a shelf and no true minimum.", "top_above_the_reactants_eV": {"rev-vdW-DF2": 1.49, "r²SCAN+rVV10": 1.48, "optB88-vdW": 1.38, "RPBE": 1.82, "range": "0.44 eV, 29% of their mean size (0.11 eV without RPBE)"}, "reaction_energy_eV": {"rev-vdW-DF2": -0.11, "r²SCAN+rVV10": -0.18, "optB88-vdW": -0.05, "RPBE": 0.05, "range": "0.23 eV, of values near zero (0.13 eV without RPBE)", "signs": "differ, but only by RPBE's"}, "rates": {"about": "By transition-state theory, at kT/h over the highest in free energy of the top and the two sides, with no tunnelling, diffusion or count of equivalent paths. Where two fragments meet, a constant is per site, and is to be multiplied by both coverages. The adsorbate's atoms vibrate harmonically on a rigid slab, with imaginary modes and those under 50 cm⁻¹ raised to that, which understates the entropy of what is loosely bound.", "°C": [200, 300, 400], "forward": {"rev-vdW-DF2_zero_point_change_to_the_top_eV": 0.01, "rev-vdW-DF2_prefactor_over_the_top_at_300_°C_per_s": "5.5e+11", "log10_rate_constant_per_s": {"rev-vdW-DF2": [-4.2, -1.4, 0.5], "r²SCAN+rVV10": [-4.1, -1.3, 0.6], "optB88-vdW": [-3.0, -0.5, 1.4], "RPBE": [-7.7, -4.3, -2.0], "range": [4.7, 3.8, 3.4], "range_without_RPBE": [1.2, 0.9, 0.9]}}, "backward": {"rev-vdW-DF2_zero_point_change_to_the_top_eV": 0.0, "rev-vdW-DF2_prefactor_over_the_top_at_300_°C_per_s": "1.7e+12", "log10_rate_constant_per_s": {"rev-vdW-DF2": [-4.8, -1.8, 0.3], "r²SCAN+rVV10": [-5.4, -2.3, -0.1], "optB88-vdW": [-3.0, -0.3, 1.6], "RPBE": [-6.6, -3.3, -1.0], "range": [3.6, 3.0, 2.6], "range_without_RPBE": [2.4, 2.0, 1.7]}}}, "in_rev-vdW-DF2": {"apart": {"Al(CH3CH(CH2)CH3)3Cl*": "Cl to 1 Sc", "ScCp2*": "Sc to 3 Al and 1 Sc; C to 1 Sc (×5)", "Al(CH3CH(CH2)CH3)2Cl*": "Al to 2 Al and 1 Sc; Cl to 1 Sc", "Sc(CH3CH(CH2)CH3)Cp2*": "Sc to 1 Al and 1 Sc; C to 1 Al; H to 1 Sc (×2); C to 1 Sc"}, "along_the_path": {"before": {"eV_against_the_top_on_the_structures_mesh": -0.67, "parting_Al1–C2_Å": 2.05, "forming_C2–Sc42_Å": 4.44, "bonded": "C to 1 Sc (×2); Sc to 1 Al and 1 Sc; H to 1 Sc"}, "top": {"eV_against_the_top_on_the_structures_mesh": 0.0, "parting_Al1–C2_Å": 2.56, "forming_C2–Sc42_Å": 2.55, "bonded": "H to 1 Sc (×2)"}, "after": {"eV_against_the_top_on_the_structures_mesh": -0.31, "parting_Al1–C2_Å": 4.4, "forming_C2–Sc42_Å": 2.33, "bonded": "H to 1 Sc (×2)"}}, "at_the_top": {"bonds_to_the_slab_Å": {"H14–Sc(s)": [2.29], "H56–Sc(s)": [2.15]}, "own_bonds_Å": {"C2–C5": 1.54, "C5–C7": 1.54, "C5–C11": 1.55, "Al1–C15": 2.03, "C15–C18": 1.54, "C18–C20": 1.53, "C18–C24": 1.53, "Al1–C28": 2.0, "C28–C31": 1.55, "C31–C33": 1.53, "C31–C37": 1.53, "Al1–Cl41": 2.19, "C2–Sc42": 2.55, "Sc42–C43": 2.51, "Sc42–C45": 2.53, "C43–C45": 1.42, "Sc42–C47": 2.53, "C45–C47": 1.41, "Sc42–C49": 2.48, "C47–C49": 1.42, "Sc42–C51": 2.49, "C43–C51": 1.42, "C49–C51": 1.42, "Sc42–C53": 2.49, "Sc42–C55": 2.49, "C53–C55": 1.42, "Sc42–C57": 2.51, "C55–C57": 1.43, "Sc42–C59": 2.52, "C57–C59": 1.41, "Sc42–C61": 2.49, "C53–C61": 1.42, "C59–C61": 1.42}, "bader_charge_e": -0.51, "bader_charges_e": {"Al1": 2.22, "C2": -0.58, "C5": 0.1, "C7": 0.0, "C11": -0.02, "C15": -0.66, "C18": 0.07, "C20": 0.02, "C24": 0.02, "C28": -0.66, "C31": 0.07, "C33": 0.02, "C37": 0.01, "Cl41": -0.83, "Sc42": 1.66, "C43": -0.17, "C45": -0.17, "C47": -0.12, "C49": -0.15, "C51": -0.14, "C53": -0.14, "C55": -0.26, "C57": -0.14, "C59": -0.11, "C61": -0.15}, "work_function_eV": {"clean": 4.43, "with_it": 4.55}, "d_band_centre_of_the_bonded_atoms_when_clean_eV": 1.96, "largest_move_of_a_slab_atom_Å": 0.16, "wavenumbers_cm-1": "266i 28 33 38 43 48 53 65 68 71 79 81 88 92 95 100 110 119 124 131 133 142 147 150 171 180 185 192 214 221 231 234 239 245 255 262 272 282 291 307 307 317 345 366 373 377 386 404 416 440 468 474 503 558 595 597 600 601 602 626 656 761 765 767 773 774 778 786 796 808 811 819 831 833 840 865 883 885 892 893 901 912 916 929 931 935 942 945 947 961 968 972 1004 1014 1015 1027 1037 1051 1056 1058 1065 1072 1117 1118 1130 1134 1137 1160 1162 1165 1168 1184 1220 1246 1272 1274 1283 1290 1297 1304 1306 1337 1339 1346 1351 1355 1358 1360 1364 1365 1368 1393 1398 1405 1416 1418 1423 1425 1427 1427 1432 1434 1435 1438 1446 1450 1451 1454 1462 2697 2741 2759 2802 2806 2841 2885 2899 2902 2907 2917 2922 2925 2926 2962 2964 2967 2971 2979 2983 2988 2994 2999 3005 3007 3012 3039 3061 3084 3105 3121 3125 3126 3145 3152 3157 3164", "structure_Å": "Al1 0.00 0.00 4.29; C2 -2.23 1.06 3.63; H3 -2.21 0.44 4.55; H4 -1.90 0.58 2.70; C5 -2.08 2.58 3.83; H6 -2.45 2.78 4.85; C7 -0.66 3.18 3.77; H8 0.00 2.77 4.54; H9 -0.70 4.27 3.92; H10 -0.21 3.00 2.78; C11 -2.93 3.45 2.87; H12 -3.18 4.42 3.32; H13 -3.85 2.96 2.53; H14 -2.28 3.68 1.99; C15 1.34 0.47 2.84; H16 0.85 1.21 2.16; H17 1.43 -0.51 2.31; C18 2.75 0.97 3.23; H19 3.36 1.01 2.30; C20 3.48 0.00 4.17; H21 3.60 -0.99 3.71; H22 2.94 -0.12 5.12; H23 4.49 0.39 4.40; C24 2.75 2.39 3.80; H25 2.26 3.09 3.12; H26 2.23 2.43 4.77; H27 3.78 2.73 3.95; C28 -0.07 -1.95 4.71; H29 0.73 -2.01 5.48; H30 -0.99 -2.17 5.28; C31 0.19 -3.07 3.67; H32 -0.20 -2.76 2.68; C33 -0.54 -4.37 4.03; H34 -0.36 -5.16 3.27; H35 -1.62 -4.23 4.12; H36 -0.17 -4.76 5.00; C37 1.68 -3.35 3.51; H38 2.23 -2.47 3.14; H39 1.86 -4.17 2.80; H40 2.13 -3.64 4.48; Cl41 0.20 0.92 6.27; Sc42 -4.57 0.06 3.47; C43 -5.98 2.14 3.46; H44 -5.89 2.89 2.68; C45 -6.90 1.06 3.46; H46 -7.60 0.81 2.67; C47 -6.76 0.37 4.68; H48 -7.34 -0.51 4.98; C49 -5.75 1.00 5.44; H50 -5.41 0.71 6.43; C51 -5.28 2.11 4.69; H52 -4.53 2.82 5.02; C53 -3.13 -1.97 3.51; H54 -2.11 -1.91 3.14; C55 -4.26 -2.30 2.72; H56 -4.21 -2.85 1.77; C57 -5.40 -2.31 3.57; H58 -6.42 -2.56 3.27; C59 -4.96 -2.00 4.88; H60 -5.59 -1.93 5.76; C61 -3.57 -1.76 4.83; H62 -2.95 -1.48 5.69; Sc(s) -3.16 3.90 -0.12; Sc(s) -4.27 -1.77 -0.09"}}, "doubts": ["Some of these results are doubtful; see the notes after them."], "notes_on_the_results": {"doubts": ["Sc(CH3CH(CH2)CH3)Cp2* has a pose 0.32 eV lower in rev-vdW-DF2 that counts as broken, though its Sc–C distance is only 3.04 Å, so its energy depends on where a bond is taken to end."]}, "run_times": ["a search for a fragment's poses with the learned potential PET-MAD (153 atoms): 2,123 s on 16 vCPUs (Intel Xeon).", "a search for a step's saddles with the learned potential PET-MAD (174 atoms): 4,631 s on 16 vCPUs (AMD EPYC).", "rev-vdW-DF2 search for a saddle and its ends in our DFT code, with the learned potential PET-MAD choosing the steps, 2 runs (174 atoms): 937 to 2,023 s each on 16 vCPUs (AMD EPYC, Intel Xeon).", "rev-vdW-DF2 relaxation of a slab in our DFT code (112 atoms): 53 s on 16 vCPUs (AMD EPYC).", "rev-vdW-DF2 single point on a slab in our DFT code, with a search for lower electronic states, 3 runs (112 to 174 atoms): 43 to 381 s each on 16 vCPUs (AMD EPYC).", "r²SCAN+rVV10 single point on a slab in our DFT code, with a search for lower electronic states, 2 runs (112 to 174 atoms): 199 to 261 s each on 16 vCPUs (AMD EPYC, Intel Xeon).", "optB88-vdW single point on a slab in our DFT code, with a search for lower electronic states, 2 runs (112 to 174 atoms): 55 to 62 s each on 16 vCPUs (AMD EPYC).", "RPBE single point on a slab in our DFT code, with a search for lower electronic states, 2 runs (112 to 174 atoms): 41 to 58 s each on 16 vCPUs (AMD EPYC).", "searches for saddles and their ends with a learned potential, and not DFT (174 atoms): 30 s on one shared H100.", "rev-vdW-DF2 force constants of an adsorbate by finite differences in our DFT code, 11 runs (174 atoms): 844 to 2,630 s each on 16 vCPUs (AMD EPYC, Intel Xeon)."]}